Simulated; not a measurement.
{"formula": "NaYb(CO3)2", "space_group": "Pmc2_1", "property": "electric field gradients and quadrupole couplings", "method": {"name": "r²SCAN", "program": "dft", "known_error": "In our tests on 74 crystals, none a known magnet or with a U, 83 quadrupole couplings lay typically 10% from the measured ones, but small ones can be far off, and in four salts with nearly degenerate d orbitals Fe's Mössbauer splittings were mostly 1.6 to 3 times too large."}, "notes": ["The gradients are for atoms at rest. Vzz is the tensor's principal value of largest size. A coupling is the size of eQVzz/h, for the isotope's tabulated quadrupole moment Q (Stone, IAEA, INDC(NDS)-0833, 2021). A site's number counts its element's sites in the structure's order.", "Spin–orbit coupling is left out, which can move the gradients at and beside Yb. In our tests it moved some heavy elements' by next to nothing, and Bi's in Bi₂Se₃ by over half.", "The gradients are those of the magnetic state, whose order, uneven filling of the orbitals or slight distortion can give a site a gradient or an asymmetry that the structure's symmetry forbids. Where it makes a site's atoms differ, the largest is given. An NQR line leaves out the hyperfine field of that order, which would split it.", "The remaining notes are on the crystal's structure and ground state.", "r²SCAN binds trivalent Yb too weakly, by about 0.6 eV for each Yb atom beyond its usual error, and divalent YbCl₂ by 0.4, in our tests against measurement. It also puts Yb's filled 4f levels too high, which narrows the gap of a compound of divalent Yb or closes it.", "Beside the open 4f shell of trivalent Ce, Eu or Yb, the gap in r²SCAN usually opens at the 4f levels, and was 4 to 8 times too narrow in our tests on five oxides.", "r²SCAN can choose the wrong magnetic order, or give one to a crystal that really has none."], "caution": "Some of these results are doubtful; see the notes after them.", "values": {"sites": {"Na": {"Vzz_1e21_V_per_m2": 1.48, "asymmetry": 0.63, "Vzz_axis": "at 86° to its shortest bond (to O)", "isotope": "23Na", "quadrupole_coupling_size_MHz": 3.71, "highest_NQR_line_MHz": 1.98}, "Yb": {"Vzz_1e21_V_per_m2": null}, "C1": {"Vzz_1e21_V_per_m2": 2.97, "asymmetry": 0.22}, "C2": {"Vzz_1e21_V_per_m2": 3.29, "asymmetry": 0.15}, "O1": {"Vzz_1e21_V_per_m2": 9.64, "asymmetry": 0.87, "isotope": "17O", "quadrupole_coupling_size_MHz": 5.97, "highest_NQR_line_MHz": 1.61}, "O2": {"Vzz_1e21_V_per_m2": 12.4, "asymmetry": 1.0, "isotope": "17O", "quadrupole_coupling_size_MHz": 7.65, "highest_NQR_line_MHz": 2.02}, "O3": {"Vzz_1e21_V_per_m2": 12.2, "asymmetry": 0.76, "isotope": "17O", "quadrupole_coupling_size_MHz": 7.53, "highest_NQR_line_MHz": 2.07}, "O4": {"Vzz_1e21_V_per_m2": 10.2, "asymmetry": 0.78, "isotope": "17O", "quadrupole_coupling_size_MHz": 6.3, "highest_NQR_line_MHz": 1.73}}}, "structure": {"cell": {"a": 5.051, "b": 6.285, "c": 6.746}, "sites": [["Na", "2a", 0, 0.0341, 0], ["Yb", "2b", 0.5, 0.3612, 0.3075], ["C", "2a", 0, 0.4771, 0.9771], ["C", "2b", 0.5, 0.0792, 0.7155], ["O", "2a", 0, 0.3422, 0.3932], ["O", "2b", 0.5, 0.2658, 0.6374], ["O", "4c", 0.2251, 0.3862, 0.0115], ["O", "4c", 0.2869, 0.0213, 0.2538]], "relaxed_in": "r²SCAN", "starting_structure": "a guess, made by putting other elements into another crystal's structure, and relaxing or resizing it with learned potentials"}, "ground_state": {"method": "r²SCAN", "program": "dft", "energy_above_hull_meV_per_atom": 31, "magnetic_order": "antiferromagnetic"}, "notes_on_the_results": {"notes": ["In 10²¹ V/m², Vzz comes out as −14.7 (asymmetry 0.51) at Yb. That isn't given as a value, since the f shell may be partly filled, and this calculation can't be relied on for which of its orbitals are filled.", "Where the asymmetry is near 1, Vzz's sign and axis say little.", "The remaining notes are on the crystal's structure and ground state.", "The crystal lies 31 meV per atom above another structure of this formula, one from our own calculations in space group R-3.", "The ground state's band edges weren't searched for again with spin–orbit coupling, so its gap with that may be too wide."]}, "run_times": {"this_property": ["r²SCAN single point with electric field gradients (40 atoms, 90 k-points, spin-polarised): 6.1 min on 16 vCPUs (AMD EPYC)."]}}